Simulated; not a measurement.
{"formula": "In3GaO6", "space_group": "Cmc2_1", "property": "infrared spectrum", "method": {"name": "r²SCAN, from the harmonic vibrations at Γ and the Born charges", "program": "dft", "known_error": "In our tests of r²SCAN on 200 measured infrared and Raman lines of 41 crystals, half of the frequencies were within 1.6% and nine in ten within 7%, soft ones worst, but no intensity was compared with a measurement."}, "notes": ["By symmetry, the optical modes are 13A2, seen in Raman spectra alone; and 16A1 + 12B1 + 16B2, seen in both Raman and infrared spectra.", "Only a few kinds of bond are examined in naming a mode's motion, so it may also stretch others.", "The lines are at their harmonic, transverse frequencies. Stability away from Γ wasn't calculated. Intensities are areas, averaged over directions and for a mole of the formula as it's written. A relative one has the largest as 100, and is null where symmetry forbids the line. Brackets give the direction of the field that is absorbed. Only the main shares of the kinetic energy are given.", "The remaining notes are on the crystal's structure and ground state.", "The gap of an oxide of Zn, Cd, In or tetravalent Sn in r²SCAN is often half the real one."], "caution": "Some of these results are doubtful; see the notes after them.", "structure": {"cell": {"a": 8.538, "b": 10.866, "c": 5.226}, "sites": [["In", "4a", 0, 0.1008, 0], ["In", "8b", 0.1937, 0.3929, 0.0565], ["Ga", "4a", 0, 0.3061, 0.5945], ["O", "4a", 0, 0.2938, 0.2469], ["O", "4a", 0, 0.4512, 0.7831], ["O", "8b", 0.1588, 0.2278, 0.7785], ["O", "8b", 0.1634, 0.0256, 0.2713]], "relaxed_in": "r²SCAN", "starting_structure": "a calculated one from the Alexandria database"}, "values": {"infrared_active_lines": 44, "strongest_line_cm-1": 419, "its_intensity_km_per_mol": 1050, "total_intensity_km_per_mol": 6409, "highest_polar_longitudinal_frequency_cm-1": 708, "lines": [{"frequency_cm-1": 60, "symmetry": "A2", "relative_intensity": null, "raman_active": true, "kinetic_energy": "In 78%, O 19%"}, {"frequency_cm-1": 92, "symmetry": "B1 (∥ a)", "relative_intensity": 3, "raman_active": true, "kinetic_energy": "In 91%"}, {"frequency_cm-1": 100, "symmetry": "A1 (∥ c)", "relative_intensity": 6, "raman_active": true, "kinetic_energy": "In 62%, O 20%, Ga 18%"}, {"frequency_cm-1": 101, "symmetry": "B2 (∥ b)", "relative_intensity": 0, "raman_active": true, "kinetic_energy": "In 89%"}, {"frequency_cm-1": 107, "symmetry": "A2", "relative_intensity": null, "raman_active": true, "kinetic_energy": "In 40%, O 35%, Ga 25%"}, {"frequency_cm-1": 113, "symmetry": "A1 (∥ c)", "relative_intensity": 0, "raman_active": true, "kinetic_energy": "In 76%, Ga 17%"}, {"frequency_cm-1": 123, "symmetry": "B1 (∥ a)", "relative_intensity": 0, "raman_active": true, "kinetic_energy": "In 75%"}, {"frequency_cm-1": 138, "symmetry": "A1 (∥ c)", "relative_intensity": 1, "raman_active": true, "kinetic_energy": "In 83%"}, {"frequency_cm-1": 140, "symmetry": "A2", "relative_intensity": null, "raman_active": true, "kinetic_energy": "In 77%"}, {"frequency_cm-1": 151, "symmetry": "A2", "relative_intensity": null, "raman_active": true, "kinetic_energy": "In 87%"}, {"frequency_cm-1": 154, "symmetry": "B2 (∥ b)", "relative_intensity": 13, "raman_active": true, "kinetic_energy": "In 59%, Ga 26%, O 16%"}, {"frequency_cm-1": 161, "symmetry": "B2 (∥ b)", "relative_intensity": 0, "raman_active": true, "kinetic_energy": "In 79%"}, {"frequency_cm-1": 175, "symmetry": "B1 (∥ a)", "relative_intensity": 0, "raman_active": true, "kinetic_energy": "Ga 40%, O 32%, In 28%"}, {"frequency_cm-1": 177, "symmetry": "A2", "relative_intensity": null, "raman_active": true, "kinetic_energy": "In 54%, Ga 27%, O 19%"}, {"frequency_cm-1": 178, "symmetry": "A1 (∥ c)", "relative_intensity": 5, "raman_active": true, "kinetic_energy": "O 45%, Ga 33%, In 22%"}, {"frequency_cm-1": 185, "symmetry": "B2 (∥ b)", "relative_intensity": 10, "raman_active": true, "kinetic_energy": "In 47%, Ga 32%, O 21%"}, {"frequency_cm-1": 199, "symmetry": "B2 (∥ b)", "relative_intensity": 0, "raman_active": true, "kinetic_energy": "In 68%, Ga 26%"}, {"frequency_cm-1": 213, "symmetry": "A2", "relative_intensity": null, "raman_active": true, "kinetic_energy": "O 50%, In 40%"}, {"frequency_cm-1": 218, "symmetry": "B1 (∥ a)", "relative_intensity": 30, "raman_active": true, "kinetic_energy": "O 59%, In 40%", "motion": "stretches In–O"}, {"frequency_cm-1": 227, "symmetry": "A1 (∥ c)", "relative_intensity": 0, "raman_active": true, "kinetic_energy": "In 60%, Ga 27%"}, {"frequency_cm-1": 244, "symmetry": "A1 (∥ c)", "relative_intensity": 0, "raman_active": true, "kinetic_energy": "In 81%"}, {"frequency_cm-1": 246, "symmetry": "B1 (∥ a)", "relative_intensity": 8, "raman_active": true, "kinetic_energy": "In 77%"}, {"frequency_cm-1": 269, "symmetry": "A1 (∥ c)", "relative_intensity": 5, "raman_active": true, "kinetic_energy": "O 67%, Ga 17%, In 16%"}, {"frequency_cm-1": 271, "symmetry": "B2 (∥ b)", "relative_intensity": 25, "raman_active": true, "kinetic_energy": "In 51%, Ga 26%, O 24%"}, {"frequency_cm-1": 287, "symmetry": "B1 (∥ a)", "relative_intensity": 8, "raman_active": true, "kinetic_energy": "O 95%", "motion": "turns GaO₄ groups"}, {"frequency_cm-1": 299, "symmetry": "A1 (∥ c)", "relative_intensity": 25, "raman_active": true, "kinetic_energy": "O 92%", "motion": "stretches In–O"}, {"frequency_cm-1": 305, "symmetry": "A2", "relative_intensity": null, "raman_active": true, "kinetic_energy": "O 92%", "motion": "turns GaO₄ groups"}, {"frequency_cm-1": 324, "symmetry": "B2 (∥ b)", "relative_intensity": 31, "raman_active": true, "kinetic_energy": "O 90%", "motion": "stretches In–O"}, {"frequency_cm-1": 331, "symmetry": "A1 (∥ c)", "relative_intensity": 22, "raman_active": true, "kinetic_energy": "O 89%", "motion": "stretches In–O"}, {"frequency_cm-1": 333, "symmetry": "B2 (∥ b)", "relative_intensity": 77, "raman_active": true, "kinetic_energy": "O 67%, In 20%", "motion": "bends GaO₄ groups"}, {"frequency_cm-1": 345, "symmetry": "A2", "relative_intensity": null, "raman_active": true, "kinetic_energy": "O 96%", "motion": "turns GaO₄ groups"}, {"frequency_cm-1": 365, "symmetry": "B1 (∥ a)", "relative_intensity": 55, "raman_active": true, "kinetic_energy": "O 92%", "motion": "stretches In–O"}, {"frequency_cm-1": 379, "symmetry": "B1 (∥ a)", "relative_intensity": 45, "raman_active": true, "kinetic_energy": "O 92%", "motion": "stretches In–O"}, {"frequency_cm-1": 388, "symmetry": "A1 (∥ c)", "relative_intensity": 2, "raman_active": true, "kinetic_energy": "O 88%", "motion": "bends GaO₄ groups"}, {"frequency_cm-1": 394, "symmetry": "B1 (∥ a)", "relative_intensity": 13, "raman_active": true, "kinetic_energy": "O 98%", "motion": "bends GaO₄ groups"}, {"frequency_cm-1": 398, "symmetry": "A2", "relative_intensity": null, "raman_active": true, "kinetic_energy": "O 93%", "motion": "stretches In–O"}, {"frequency_cm-1": 406, "symmetry": "B2 (∥ b)", "relative_intensity": 3, "raman_active": true, "kinetic_energy": "O 97%", "motion": "turns GaO₄ groups"}, {"frequency_cm-1": 411, "symmetry": "A2", "relative_intensity": null, "raman_active": true, "kinetic_energy": "O 94%", "motion": "stretches In–O"}, {"frequency_cm-1": 419, "symmetry": "A1 (∥ c)", "relative_intensity": 100, "raman_active": true, "kinetic_energy": "O 77%, Ga 19%", "motion": "bends GaO₄ groups"}, {"frequency_cm-1": 434, "symmetry": "B2 (∥ b)", "relative_intensity": 6, "raman_active": true, "kinetic_energy": "O 97%", "motion": "stretches In–O"}, {"frequency_cm-1": 440, "symmetry": "B1 (∥ a)", "relative_intensity": 17, "raman_active": true, "kinetic_energy": "O 92%", "motion": "stretches In–O"}, {"frequency_cm-1": 461, "symmetry": "A2", "relative_intensity": null, "raman_active": true, "kinetic_energy": "O 94%", "motion": "bends GaO₄ groups"}, {"frequency_cm-1": 461, "symmetry": "B2 (∥ b)", "relative_intensity": 0, "raman_active": true, "kinetic_energy": "O 82%, Ga 15%", "motion": "bends GaO₄ groups"}, {"frequency_cm-1": 461, "symmetry": "A1 (∥ c)", "relative_intensity": 2, "raman_active": true, "kinetic_energy": "O 97%", "motion": "stretches In–O"}, {"frequency_cm-1": 508, "symmetry": "B2 (∥ b)", "relative_intensity": 0, "raman_active": true, "kinetic_energy": "O 98%", "motion": "stretches In–O"}, {"frequency_cm-1": 508, "symmetry": "B1 (∥ a)", "relative_intensity": 2, "raman_active": true, "kinetic_energy": "O 93%", "motion": "stretches In–O"}, {"frequency_cm-1": 568, "symmetry": "A1 (∥ c)", "relative_intensity": 5, "raman_active": true, "kinetic_energy": "O 95%", "motion": "stretches In–O"}, {"frequency_cm-1": 579, "symmetry": "B2 (∥ b)", "relative_intensity": 26, "raman_active": true, "kinetic_energy": "O 90%", "motion": "stretches Ga–O antisymmetrically"}, {"frequency_cm-1": 598, "symmetry": "A1 (∥ c)", "relative_intensity": 5, "raman_active": true, "kinetic_energy": "O 88%", "motion": "stretches Ga–O antisymmetrically"}, {"frequency_cm-1": 609, "symmetry": "A2", "relative_intensity": null, "raman_active": true, "kinetic_energy": "O 92%", "motion": "stretches Ga–O antisymmetrically"}, {"frequency_cm-1": 611, "symmetry": "B1 (∥ a)", "relative_intensity": 22, "raman_active": true, "kinetic_energy": "O 95%", "motion": "stretches Ga–O antisymmetrically"}, {"frequency_cm-1": 622, "symmetry": "A2", "relative_intensity": null, "raman_active": true, "kinetic_energy": "O 96%", "motion": "stretches In–O"}, {"frequency_cm-1": 643, "symmetry": "B2 (∥ b)", "relative_intensity": 0, "raman_active": true, "kinetic_energy": "O 96%", "motion": "stretches In–O"}, {"frequency_cm-1": 644, "symmetry": "A1 (∥ c)", "relative_intensity": 20, "raman_active": true, "kinetic_energy": "O 96%", "motion": "stretches Ga–O"}, {"frequency_cm-1": 653, "symmetry": "B2 (∥ b)", "relative_intensity": 0, "raman_active": true, "kinetic_energy": "O 98%", "motion": "stretches Ga–O"}, {"frequency_cm-1": 672, "symmetry": "A1 (∥ c)", "relative_intensity": 13, "raman_active": true, "kinetic_energy": "O 90%", "motion": "stretches Ga–O"}, {"frequency_cm-1": 691, "symmetry": "B2 (∥ b)", "relative_intensity": 3, "raman_active": true, "kinetic_energy": "O 91%", "motion": "stretches Ga–O"}]}, "ground_state": {"method": "r²SCAN", "program": "dft", "energy_above_hull_meV_per_atom": 83, "magnetic_order": "none"}, "notes_on_the_results": {"notes": ["The Born charges, as means over directions and each element's atoms, are 3.42 for In, 2.71 for Ga and −2.16 for O.", "In this method a strain lowers the structure's energy, so it is mechanically unstable, and these values are for it undistorted.", "The remaining notes are on the crystal's structure and ground state.", "Another structure of this formula, one from Alexandria in space group R-3, lies 64 meV per atom below the crystal."]}, "run_times": {"this_property": ["r²SCAN DFPT Γ-point phonons, permittivity and Born charges with their ground state (20 atoms, 90 k-points, further k-points of its own for the field's response): 4.3 min on 16 vCPUs (AMD EPYC)."]}}